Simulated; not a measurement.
{"formula": "MnSe", "space_group": "R-3m", "property": "refractive index and optical absorption", "method": {"name": "r²SCAN by independent particles, moved to HSE06's gap, without excitons, local fields, phonons or spin–orbit coupling", "program": "dft", "known_error": "We have no test on magnets, and in our tests on 54 other crystals with direct gaps over 1.2 eV, it missed the refractive index measured below the gap by 3% on average."}, "notes": ["In a magnet one shift for all transitions is crude, and those within an ion's own shell, which colour many such crystals, are missing.", "The onsets share the error of HSE06's gap. In our tests on eight chalcogenides of divalent manganese, HSE06 missed the measured gap by 0.3 eV on average, and was about 1 eV too narrow in the one oxide.", "The remaining notes are on the crystal's structure and ground state.", "The competing phase MnSe in space group F-43m has its ions in tetrahedra, and isn't the usual form, which is rock salt.", "r²SCAN can choose the wrong magnetic order, or give one to a crystal that really has none."], "caution": "Some of these results are doubtful; see the notes after them.", "values": {"refractive_index_at_long_wavelengths": 2.87, "electronic_permittivity": 8.22, "refractive_index_at_589_nm": 3.15, "refractive_index_at_589_nm_by_polarisation": {"across c": 3.15, "along c": 3.14}, "birefringence_at_long_wavelengths": 0.017, "birefringence_at_589_nm": 0.008, "abbe_number": null, "onset_of_direct_absorption_at_1_per_μm_eV": 2.84, "onset_above_band_gap_eV": 0.7, "onset_of_direct_absorption_at_10_per_μm_eV": 2.99, "direct_absorption_at_589_nm_per_μm": 0, "efficiency_of_an_ideal_solar_cell_0.5_μm_thick_by_direct_absorption_percent": 4.7}, "measured": ["Measured on MnSe (α, Fm-3m): electronic permittivity 8 (between 0.1 and 1.0 eV, infrared reflectivity dispersion analysis).", "Measured on MnSe (Fm-3m): refractive index 3.12 (at 589 nm).", "Measured on MnSe (Fm-3m): refractive index 2.83 (long-wavelength limit, n infinity).", "Measured on MnSe (cubic, Fm-3m): refractive index 2.697."], "structure": {"cell": {"a": 3.82, "c": 28.192}, "sites": [["Mn", "3a", 0, 0, 0], ["Mn", "6c", 0, 0, 0.1112], ["Se", "3b", 0, 0, 0.5], ["Se", "6c", 0, 0, 0.2778]], "relaxed_in": "r²SCAN", "starting_structure": "a calculated one from the Alexandria database"}, "ground_state": {"method": "r²SCAN", "program": "dft", "energy_above_hull_meV_per_atom": 23, "magnetic_order": "antiferromagnetic"}, "notes_on_the_results": {"notes": ["Every transition is moved up by 1.02 eV, which makes the least direct gap 2.81 eV, as in HSE06. The band gap in HSE06 is 2.14 eV, and without phonons nothing is absorbed between the two.", "The transition across r²SCAN's least direct gap is allowed: its Kane energy 2|p|²/m is 2.69 eV, as a mean over polarisations (4.0 across c and 0.00 along c). That is summed over the 2 transitions within about 0.03 eV of the lowest.", "Some polarisation reaches 1 per μm at 2.82 eV, and at 2.90 eV all of them do, a spread of 0.08 eV. By axis, it is first reached at 2.82 eV across c and 2.90 eV along c.", "Up to 10 eV, the mean ε₂, smoothed by 0.1 eV, has peaks of 8.4 at 3.4 eV and 13 at 4.5 eV.", "The mean index rises by 0.3020 from 656 to 486 nm, for an Abbe number of 7.1, which doesn't count, since with phonons the crystal would absorb some of that light across its indirect gap.", "Sunlight (AM1.5G) offers 11.7 mA/cm² above the band gap of 2.14 eV, of which a film 500 nm thick on a mirror, with no reflection at its front, absorbs 2.8 by direct transitions. With only the radiative loss of a perfect absorber with that gap, a film's efficiency would be 4.7%. With so indirect a gap a real film also absorbs with a phonon's help, as silicon does, and could be far more efficient.", "The remaining notes are on the crystal's structure and ground state.", "The crystal lies 23 meV per atom above another structure of this formula, a measured one (COD 1010117) in space group F-43m.", "Without a U, the gap in r²SCAN of a compound with moments on an open d shell can be several times too narrow."]}, "run_times": {"this_property": ["HSE06 single point with band energies (12 atoms, 49 k-points, bands at 4 k-points, spin-polarised): 82 s on 16 vCPUs (Intel Xeon).", "r²SCAN single point with independent-particle optics (12 atoms, 196 k-points, 170 bands, k·p interpolation between the k-points, spin-polarised): 2.8 min on 4 vCPUs (Intel Xeon).", "r²SCAN single point with independent-particle optics (12 atoms, 196 k-points, 1 k-point for the optics, 50 empty bands, spin-polarised): 56 s on 4 vCPUs (Intel Xeon).", "Together these used 37 vCPU-minutes."]}}